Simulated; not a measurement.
{"formula": "Ca2MgBi2", "space_group": "P2_1/c", "property": "band gap under pressure", "method": {"name": "r²SCAN+rVV10, from cells of slightly less and more volume with the shape and atoms relaxed, at 0 K", "program": "dft", "known_error": "In our tests of r²SCAN on nine mostly stiff crystals without moments, the gap's dE/d ln V was on average 1.0 eV from the measured one and its dE/dP 7 meV per GPa, though a soft crystal's error per GPa can be many times that."}, "notes": ["The remaining notes are on the crystal's structure and ground state.", "The ground state's two gaps alone don't show whether spin–orbit coupling has inverted the bands.", "Without spin–orbit coupling, the gap in r²SCAN+rVV10 of a compound of Pb, Bi or Po can be far wider than the real one, as it is in PbTe and Bi₂Te₃.", "With spin–orbit coupling a gap in r²SCAN+rVV10 is usually too narrow, unless the bands are inverted, so it needn't be nearer the real one than the gap without."], "caution": "Some of these results are doubtful; see the notes after them.", "values": {"gap_slope_with_pressure_meV_per_GPa": -73.8, "gap_slope_with_log_volume_eV": 2.55, "least_direct_gap_slope_with_log_volume_eV": 2.55, "hydrostatic_bulk_modulus_GPa": 34.5}, "structure": {"cell": {"a": 9.611, "b": 8.31, "c": 7.824, "beta": 92.15}, "sites": [["Ca", "4e", 0.0903, 0.2468, 0.0083], ["Ca", "4e", 0.3412, 0.7069, 0.4909], ["Mg", "4e", 0.3782, 0.0846, 0.339], ["Bi", "4e", 0.1235, 0.5687, 0.7537], ["Bi", "4e", 0.3716, 0.0891, 0.7259]], "relaxed_in": "r²SCAN+rVV10", "starting_structure": "a calculated one from the Alexandria database"}, "ground_state": {"method": "r²SCAN+rVV10", "program": "dft", "energy_above_hull_meV_per_atom": 26, "band_gap_eV": 0.9, "band_gap_with_spin_orbit_eV": 0.43, "magnetic_order": "none"}, "notes_on_the_results": {"notes": ["With 2% less and more volume (steps of 0.02 in ln V), and the shape and atoms relaxed, the pressure changes by +0.72 and −0.66 GPa, which is a bulk modulus of 34.5 GPa. Each 1% of volume changes a by 0.39%, b by 0.26% and c by 0.36%, and the angles too.", "The r²SCAN+rVV10 gap changes by −50 meV when squeezed and by +52 meV when stretched, so dE/d ln V is 2.55 eV and dE/dP is −73.8 meV per GPa.", "The gap stays direct, so the least direct gap has nearly the same slope.", "Spin–orbit coupling more than halves the gap in r²SCAN+rVV10, so these values, which leave it out, may be far off.", "The remaining notes are on the crystal's structure and ground state.", "The crystal lies 26 meV per atom above another structure of this formula, one from OQMD in space group Cmc2_1."]}, "run_times": {"this_property": ["r²SCAN+rVV10 relaxation in a fixed cell, 7 runs (20 atoms, 72 k-points): from 30 s (1 step) to 81 s (4 steps) on 16 vCPUs, summing to 6.7 min.", "r²SCAN+rVV10 single point with band energies, 3 runs (20 atoms, bands at 47 k-points): from 31 s (48 k-points) to 39 s (40 k-points) on 16 vCPUs (Intel Xeon), summing to 1.7 min.", "Together these used 2.2 vCPU-hours."]}}